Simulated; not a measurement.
{"formula": "NaGdSe2", "space_group": "R-3m", "property": "magnetocrystalline anisotropy and orbital moments", "method": {"name": "r²SCAN with spin–orbit coupling, in the projected form, by second variation, and then self-consistently", "program": "dft", "known_error": "On insulators of Gd and Eu in our tests, the results that passed our checks missed the measured anisotropy by up to 0.4 meV for each such atom. r²SCAN has no unique form for spins that can tilt. On 60 random magnets with small cells, in the DFT code but with older PAW data and coarser k-meshes, the spin–orbit part in its multicollinear form, which we trust less, differed from the projected form's by a median of 21%, and had the other sign for 6."}, "notes": ["These values belong to the calculated collinear order, which may well not be the real one, and another order would have others.", "A half-filled f shell has next to no orbital moment, so its own anisotropy is small. In our tests on gadolinium and on compounds of it and of europium, the results that passed our checks missed the measured anisotropy by up to 0.4 meV for each such atom in insulators, in r²SCAN, and by up to 1.8 in metals, in PBEsol.", "The anisotropy is for 0 K, and includes the dipolar energy. We haven't tested the orbital moments against measurements.", "The remaining notes are on the crystal's structure and ground state.", "The gap in r²SCAN+rVV10 is typically 20 to 30% too narrow, by our tests.", "r²SCAN+rVV10 can choose the wrong magnetic order, or give one to a crystal that really has none."], "values": {"anisotropy_constant_MJ_per_m3": 0.1, "anisotropy_energy_meV_per_magnetic_atom": 0.064, "easy_axis": "[0.10 0.20 1]", "hard_axis": "[0.50 1 −0.01]", "direction_is_clear_of_the_known_error": false, "orbital_moments_μB": {"spins along [0.10 0.20 1]": {"Gd": 0.02}, "spins along a": {"Gd": 0.018}}}, "structure": {"cell": {"a": 4.155, "c": 20.582}, "sites": [["Na", "3a", 0, 0, 0], ["Gd", "3b", 0, 0, 0.5], ["Se", "6c", 0, 0, 0.2451]], "relaxed_in": "r²SCAN+rVV10", "starting_structure": "a calculated one from the Materials Project"}, "ground_state": {"method": "r²SCAN+rVV10", "program": "dft", "energy_above_hull_meV_per_atom": 0, "magnetic_order": "antiferromagnetic"}, "notes_on_the_results": {"notes": ["In the calculated order, spins are opposed in 2/3 of the Gd–Gd pairs at 4.15 Å. The real crystal's pattern can be another.", "Spin–orbit coupling is added to the collinear state by second variation, and then self-consistently. In r²SCAN the spin moments within atomic spheres are Gd ±6.99 μB. Without spin–orbit coupling, and on a rough k-mesh, the gap is about 2.3 eV. With the coupling, the narrowest in the self-consistent runs is 2.11 eV.", "The easiest direction comes out as [0.10 0.20 1]. Spins along a cost 0.064 meV per magnetic atom more, and along [0.50 1 −0.01], the hardest, 0.289. The barrier between the first two is K = 0.100 MJ/m³. K is less than semilocal functionals can miss by for half-filled f shells, so which direction is easier isn't settled. The order has less symmetry than the crystal, and this is for the domain whose spins are reversed by the shortest step along [110] and kept by that along a.", "In meV per magnetic atom, the energy along a less that along [0.10 0.20 1] is made of +0.113 from spin–orbit coupling in second variation, −0.005 from making it self-consistent and −0.044 from the dipolar fields between the atoms (without a sample's shape). Half the change in each element's spin–orbit energy is Na +0.000, Gd +0.073, Se +0.037. That splits what two elements cause together equally between them, and would add up to the first part if second order were exact.", "Orbital moments are means over a site's atoms, projected on orthogonalised (Löwdin) atomic orbitals, in second variation, and positive where parallel to the atom's spin.", "The dipolar part is summed over the spin density of the run without spin–orbit coupling. It leaves out each atom's field on itself, taking an atom to be all the points that lie nearest to it.", "In its projected form, r²SCAN sees the spin density only along the direction that is being tested, so a tilt of the spins away from that direction has no exchange field.", "The finest k-mesh has 384 points, with a smearing of 0.05 eV. The directions are compared by their free energies at that smearing. The PAW data and the cutoff, of 495 eV, are the defaults of the DFT code."]}, "run_times": {"this_property": ["r²SCAN single point (8 atoms, 48 k-points, spin-polarised): 4 s on 16 vCPUs (Intel Xeon).", "NumPy and SciPy, dipolar sum over the spin density: 2 s on 16 vCPUs (Intel Xeon).", "r²SCAN single point with force-theorem magnetic anisotropy, continued from the converged state, 2 runs (8 atoms, 48 k-points, spin-polarised): 10 s and 31 s (384-point k-mesh for the non-self-consistent bands) on 16 vCPUs (Intel Xeon).", "r²SCAN+SOC single point, 4 runs (8 atoms, 384 k-points, non-collinear): 54 to 57 s each on 16 vCPUs (Intel Xeon), summing to 3.7 min.", "Together these used 72 vCPU-minutes."]}}